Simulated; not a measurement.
{"formula": "Ta2RhSe6", "space_group": "C2/m", "property": "one free layer's structure and bands, and the energy to peel it off the crystal", "method": {"name": "r²SCAN+rVV10", "program": "dft", "known_error": "In our tests its exfoliation energies lay within the wide scatter of measurements for three crystals and 35% under the one measurement for a fourth, and of gapless layers only graphene has been compared, whose work function it put 0.3 eV too low."}, "notes": ["The layer's values leave out spin–orbit coupling.", "The shortest contact between the crystal's layers is Se–Se.", "The layer was relaxed with about 14 Å of vacuum between its images, keeping its symmetry, and wasn't tested for distortions or unstable vibrations. Its cell is converged to about 0.3% by its stress, with any steps made between relaxations in fixed cells.", "The space group and the ground state are the bulk crystal's, as are the sizes of the errors in the later notes, though their warnings about the method hold for the layer too."], "values": {"exfoliation_energy_meV_per_Å2": 21.5, "exfoliation_energy_meV_per_atom": 75, "layer_band_gap_eV": 0.0, "layer_states_at_fermi_level_per_eV_per_atom": 0.3, "layer_work_function_eV": 4.61, "layer_magnetic_order": "none", "layer_thickness_between_outermost_nuclei_Å": 3.3, "layer_strain_when_freed_percent": 0.0, "layer_spacing_in_the_crystal_Å": 6.36, "shortest_contact_between_layers_Å": 3.67}, "structure": {"free_layer": {"layer_group_in_its_standard_setting": "c2/m11", "cell": {"a": 3.519, "b": 9.151, "gamma": 101.09}, "columns": ["element", "x", "y", "height_Å"], "atoms": [["Rh", 0.0, 0.0, 0.0], ["Ta", 0.6518, 0.3036, -0.046], ["Ta", 0.3482, 0.6964, 0.046], ["Se", 0.8921, 0.7841, -1.648], ["Se", 0.5465, 0.093, -1.623], ["Se", 0.2222, 0.4445, -1.479], ["Se", 0.7778, 0.5555, 1.479], ["Se", 0.4535, 0.907, 1.623], ["Se", 0.1079, 0.2159, 1.648]], "relaxed_in": "r²SCAN+rVV10"}, "bulk_crystal": {"cell": {"a": 15.996, "b": 3.519, "c": 7.58, "beta": 109.65}, "sites": [["Rh", "2a", 0, 0, 0], ["Ta", "4i", 0.351, 0, 0.6939], ["Se", "4i", 0.1674, 0, 0.0759], ["Se", "4i", 0.1692, 0, 0.5697], ["Se", "4i", 0.4871, 0, 0.2316]], "relaxed_in": "r²SCAN+rVV10", "starting_structure": "a calculated one from the Alexandria database"}}, "ground_state": {"method": "r²SCAN+rVV10", "program": "dft", "energy_above_hull_meV_per_atom": 56, "magnetic_order": "none"}, "run_times": {"this_property": ["r²SCAN+rVV10 single point, 12 runs (9 atoms): from 8 s (96 k-points, cell with vacuum) to 42 s (1,056 k-points) on 16 vCPUs, summing to 6.6 min.", "r²SCAN+rVV10 relaxation in a fixed cell, 3 runs (9 atoms, 96 k-points, cell with vacuum, 5 steps): 20 to 21 s each on 16 vCPUs (AMD EPYC), summing to 62 s.", "r²SCAN+rVV10 single point with band energies (9 atoms, 96 k-points, bands at 114 k-points, cell with vacuum): 19 s on 16 vCPUs (AMD EPYC).", "Together these used 2.1 vCPU-hours."]}}